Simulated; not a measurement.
{"formula": "Sr2TiSnO6", "space_group": "C2/m", "property": "band gap", "method": {"name": "HSE06, without phonons or spin–orbit coupling, but for the values that name the coupling", "program": "dft"}, "notes": ["The change that spin–orbit coupling makes to the gap is from HSE06 made self-consistent with it.", "Coordinates of k are in the reciprocal axes of the conventional cell."], "values": {"band_gap_eV": 4.69, "gap_type": "direct", "valence_top_at": "zone-boundary point k = (1, 0, 0)", "conduction_bottom_at": "zone-boundary point k = (1, 0, 0)", "least_direct_gap_eV": 4.69, "band_gap_with_spin_orbit_eV": 4.69, "least_direct_gap_with_spin_orbit_eV": 4.69}, "structure": {"cell": {"a": 9.726, "b": 5.62, "c": 5.651, "beta": 125.44}, "sites": [["Sr", "4i", 0.2502, 0, 0.7534], ["Ti", "2a", 0, 0, 0], ["Sn", "2d", 0, 0.5, 0.5], ["O", "4i", 0.2442, 0, 0.2974], ["O", "8j", 0.0279, 0.2447, 0.7839]], "relaxed_in": "r²SCAN", "starting_structure": "a calculated one from the Alexandria database"}, "ground_state": {"method": "r²SCAN", "program": "dft", "energy_above_hull_meV_per_atom": 8, "band_gap_eV": 3.56, "band_gap_with_spin_orbit_eV": 3.56, "magnetic_order": "none"}, "notes_on_the_results": {"notes": ["The valence bands are as high at a point near k = (0.5, 0, 0), to within 0.01 eV."], "on_the_method": {"known_error": "In our tests on 35 oxides of early transition metals to which it gave over 4 eV, HSE06's gap was always wider than the measured one, mostly an edge of absorption, by 1.0 eV on average."}}, "run_times": {"this_property": ["HSE06 single point with band energies, 2 runs (10 atoms): 10 s (3×3×3 k-mesh, bands at 2 k-points) and 14 s (48 k-points, bands at 8 k-points) on 16 vCPUs (AMD EPYC).", "HSE06+SOC single point with band energies (10 atoms, 3×3×3 k-mesh, bands at 2 k-points): 48 s on 16 vCPUs (AMD EPYC).", "Together these used 19 vCPU-minutes."]}}